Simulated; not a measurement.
{"formula": "TbHoSi2O7", "space_group": "C2", "property": "band gap", "method": {"name": "HSE06, without phonons or spin–orbit coupling", "program": "our DFT code"}, "notes": ["Real 4f levels can lie within the gap, and absorb light below it.", "The remaining notes are on the crystal's structure and ground state.", "Tb and Ho are calculated as trivalent, with their 4f electrons held in the core, so those moments and levels are left out. Their PAW files are pslibrary's, regenerated with an added f projector that was set by agreement with VASP."], "structure": {"cell": {"a": 6.879, "b": 8.975, "c": 4.732, "beta": 101.71}, "sites": [["Tb", "2a", 0, 0, 0], ["Ho", "2a", 0, 0.3877, 0], ["Si", "4c", 0.2183, 0.6961, 0.4133], ["O", "2b", 0, 0.7039, 0.5], ["O", "4c", 0.12, 0.1952, 0.2852], ["O", "4c", 0.2322, 0.5459, 0.2242], ["O", "4c", 0.2406, 0.8439, 0.2215]], "relaxed_in": "r²SCAN", "starting_structure": "a calculated one from the Alexandria database"}, "values": {"band_gap_eV": 6.52, "gap_type": "direct", "valence_top_at": "Γ", "conduction_bottom_at": "Γ", "least_direct_gap_eV": 6.52}, "ground_state": {"method": "r²SCAN", "program": "our DFT code", "energy_above_hull_meV_per_atom": 2, "band_gap_eV": 5.38, "magnetic_order_without_4f_moments": "none"}, "notes_on_the_results": {"notes": ["The remaining notes are on the crystal's structure and ground state.", "Tb's filled 4f level can really lie above the anions' bands, and narrow the gap greatly. Tb₂O₃'s measured optical gap is 3.8 eV (quoted by Gillen et al., arXiv:1208.0503), while in our test HSE06 gave 5.1 with Tb's 4f shell frozen."], "on_the_method": {"known_error": "In our tests on 19 crystals other than halides to which it gave over 6 eV, HSE06 missed the measured gap, mostly an edge of absorption, by 0.65 eV on average, and was usually too narrow."}}, "run_times": {"this_property": ["Our DFT code, HSE06 single point with band energies (11 atoms, 36 k-points, bands at 4 k-points): 56 s on 16 vCPUs (Intel Xeon)."]}}